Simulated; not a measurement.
{"series": "Wurtzites with 6 Lu on cation sites, in a cell of 48 formula units, stress-free", "what_changes": "the host", "about": "These values are gathered from the members' own records, and the series may have further members that aren't given here. A pair of members is compared in the methods that have both. The methods disagree on it if two put it in opposite orders, each by more than any stated margin, and it's otherwise too close to tell if one is within that margin. Signs are counted likewise. A percentage is null where the mean size is within the margin. Agreement between methods doesn't show that they're right.", "quantities": [{"quantity": "the rock salt phase's energy over the wurtzite phase's, in meV per formula unit", "methods_and_checks": ["DFT, from structures that the learned potential PET-MAD proposed. Each semilocal functional has its own relaxations, and any other method is a single point on those of r²SCAN+rVV10. Rock salt's cations are always quasi-random. The nearest checks against measurements follow, for r²SCAN+rVV10. The dopant's share past which rock salt is lower than wurtzite, against where it first appears in films: 33% off on 4 values (mark 25%). This missed our marks. It's 49% against 35 to 40% in AlScN, 37% against 58% in ZnMgO, and 19% against 30% in AlCrN."], "members": [{"member": "Al0.75Sc0.25N", "r²SCAN+rVV10": 143.7, "r²SCAN": 189.8, "PBEsol": 69.9, "LDA": 49.7, "HSE06": 161.7}, {"member": "Al0.67Sc0.33N", "r²SCAN+rVV10": 94.9, "r²SCAN": 141.3, "PBEsol": 29.3, "LDA": 7.9, "HSE06": 117.7}, {"member": "Al0.83Sc0.17N", "r²SCAN+rVV10": 194.5, "r²SCAN": 240.0, "PBEsol": 114.4, "LDA": 96.6, "HSE06": 206.9}, {"member": "Ga0.75Sc0.25N", "r²SCAN+rVV10": 332.5, "r²SCAN": 388.3, "PBEsol": 309.6, "LDA": 301.1, "HSE06": 398.1}], "agreement": {"margin": 2.0, "all methods": {"on_each_member's_sign": {"agree": 4, "disagree": 0}, "on_each_pair's_order": {"agree": 6, "disagree": 0}}, "r²SCAN against r²SCAN+rVV10": {"on_each_member's_sign": {"agree": 4, "disagree": 0}, "on_each_pair's_order": {"agree": 6, "disagree": 0}, "mean_difference": 48.5, "mean_absolute_difference_as_percent_of_the_mean_size": 25.3, "mean_absolute_difference_in_changes_between_members_as_percent_of_their_mean_size": 4.1}, "PBEsol against r²SCAN+rVV10": {"on_each_member's_sign": {"agree": 4, "disagree": 0}, "on_each_pair's_order": {"agree": 6, "disagree": 0}, "mean_difference": -60.6, "mean_absolute_difference_as_percent_of_the_mean_size": 31.7, "mean_absolute_difference_in_changes_between_members_as_percent_of_their_mean_size": 23.5}, "LDA against r²SCAN+rVV10": {"on_each_member's_sign": {"agree": 4, "disagree": 0}, "on_each_pair's_order": {"agree": 6, "disagree": 0}, "mean_difference": -77.6, "mean_absolute_difference_as_percent_of_the_mean_size": 40.5, "mean_absolute_difference_in_changes_between_members_as_percent_of_their_mean_size": 27.0}, "HSE06 against r²SCAN+rVV10": {"on_each_member's_sign": {"agree": 4, "disagree": 0}, "on_each_pair's_order": {"agree": 6, "disagree": 0}, "mean_difference": 29.7, "mean_absolute_difference_as_percent_of_the_mean_size": 15.5, "mean_absolute_difference_in_changes_between_members_as_percent_of_their_mean_size": 21.5}}}, {"quantity": "the wurtzite phase's gap, in eV", "methods_and_checks": ["DFT, from structures that the learned potential PET-MAD proposed. Each semilocal functional has its own relaxations, and any other method is a single point on those of r²SCAN+rVV10. The gap counts a defect's level. The nearest checks against measurements follow. The HSE06 gap, against AlScN, AlBN, AlYN and ZnMgO films: 12% off on 13 values (mark 10%); the changes are 39% off; 7 of 8 go the right way. This missed our marks."], "members": [{"member": "Al0.75Sc0.25N", "r²SCAN+rVV10": 3.63, "r²SCAN": 3.68, "PBEsol": 3.14, "LDA": 3.09, "HSE06": 4.53}, {"member": "Al0.67Sc0.33N", "r²SCAN+rVV10": 3.42, "r²SCAN": 3.49, "PBEsol": 2.89, "LDA": 2.74, "HSE06": 4.27}, {"member": "Al0.83Sc0.17N", "r²SCAN+rVV10": 3.88, "r²SCAN": 3.91, "PBEsol": 3.36, "LDA": 3.39, "HSE06": 4.7}, {"member": "Ga0.75Sc0.25N", "r²SCAN+rVV10": 2.71, "r²SCAN": 2.73, "PBEsol": 2.28, "LDA": 2.45, "HSE06": 3.51}], "agreement": {"margin": 0.03, "all methods": {"on_each_member's_sign": {"agree": 4, "disagree": 0}, "on_each_pair's_order": {"agree": 6, "disagree": 0}}, "r²SCAN against r²SCAN+rVV10": {"on_each_member's_sign": {"agree": 4, "disagree": 0}, "on_each_pair's_order": {"agree": 6, "disagree": 0}, "mean_difference": 0.0425, "mean_absolute_difference_as_percent_of_the_mean_size": 1.2, "mean_absolute_difference_in_changes_between_members_as_percent_of_their_mean_size": 4.6}, "PBEsol against r²SCAN+rVV10": {"on_each_member's_sign": {"agree": 4, "disagree": 0}, "on_each_pair's_order": {"agree": 6, "disagree": 0}, "mean_difference": -0.492, "mean_absolute_difference_as_percent_of_the_mean_size": 14.4, "mean_absolute_difference_in_changes_between_members_as_percent_of_their_mean_size": 8.9}, "LDA against r²SCAN+rVV10": {"on_each_member's_sign": {"agree": 4, "disagree": 0}, "on_each_pair's_order": {"agree": 6, "disagree": 0}, "mean_difference": -0.492, "mean_absolute_difference_as_percent_of_the_mean_size": 14.4, "mean_absolute_difference_in_changes_between_members_as_percent_of_their_mean_size": 35.2}, "HSE06 against r²SCAN+rVV10": {"on_each_member's_sign": {"agree": 4, "disagree": 0}, "on_each_pair's_order": {"agree": 6, "disagree": 0}, "mean_difference": 0.843, "mean_absolute_difference_as_percent_of_the_mean_size": 24.7, "mean_absolute_difference_in_changes_between_members_as_percent_of_their_mean_size": 8.9}}}, {"quantity": "the barrier to uniform reversal by the layered hexagonal structure, in meV per formula unit", "methods_and_checks": ["DFT, from structures that the learned potential PET-MAD proposed. Each semilocal functional has its own relaxations, and any other method is a single point on those of r²SCAN+rVV10. A barrier is its top over the starting state, so it leaves out the larger climb from any lower structure on the way. Barriers have no measured values. The nearest checks against measurements follow, for r²SCAN+rVV10. The steepest slope of a uniform reversal's energy against its polarisation, in stress-free cells, against alloy films' coercive fields: 4.0 times as large on 9 values (mark 50%). This missed our marks. In clamped AlScN it's 6 times. Films switch by nuclei and moving walls. That slope's relative changes, against those of coercive fields: the changes are 39% off; 12 of 14 go the right way. This met our marks."], "members": [{"member": "Al0.75Sc0.25N", "r²SCAN+rVV10": 97.7, "r²SCAN": 107.3, "PBEsol": 65.6, "LDA": 59.6, "HSE06": 98.9}, {"member": "Al0.67Sc0.33N", "r²SCAN+rVV10": 70.7, "r²SCAN": 80.3, "PBEsol": 41.7, "LDA": 34.9, "HSE06": 72.9}, {"member": "Al0.83Sc0.17N", "r²SCAN+rVV10": 125.4, "r²SCAN": 135.3, "PBEsol": 91.1, "LDA": 85.8, "HSE06": 125.8}, {"member": "Ga0.75Sc0.25N", "r²SCAN+rVV10": 180.2, "r²SCAN": 190.8, "PBEsol": 161.4, "LDA": 161.0, "HSE06": 189.7}], "agreement": {"margin": 2.0, "all methods": {"on_each_member's_sign": {"agree": 4, "disagree": 0}, "on_each_pair's_order": {"agree": 6, "disagree": 0}}, "r²SCAN against r²SCAN+rVV10": {"on_each_member's_sign": {"agree": 4, "disagree": 0}, "on_each_pair's_order": {"agree": 6, "disagree": 0}, "mean_difference": 9.93, "mean_absolute_difference_as_percent_of_the_mean_size": 8.4, "mean_absolute_difference_in_changes_between_members_as_percent_of_their_mean_size": 0.9}, "PBEsol against r²SCAN+rVV10": {"on_each_member's_sign": {"agree": 4, "disagree": 0}, "on_each_pair's_order": {"agree": 6, "disagree": 0}, "mean_difference": -28.6, "mean_absolute_difference_as_percent_of_the_mean_size": 24.1, "mean_absolute_difference_in_changes_between_members_as_percent_of_their_mean_size": 13.9}, "LDA against r²SCAN+rVV10": {"on_each_member's_sign": {"agree": 4, "disagree": 0}, "on_each_pair's_order": {"agree": 6, "disagree": 0}, "mean_difference": -33.2, "mean_absolute_difference_as_percent_of_the_mean_size": 28.0, "mean_absolute_difference_in_changes_between_members_as_percent_of_their_mean_size": 17.8}, "HSE06 against r²SCAN+rVV10": {"on_each_member's_sign": {"agree": 4, "disagree": 0}, "on_each_pair's_order": {"agree": 6, "disagree": 0}, "mean_difference": 3.32, "mean_absolute_difference_as_percent_of_the_mean_size": 2.8, "mean_absolute_difference_in_changes_between_members_as_percent_of_their_mean_size": 7.9}}}, {"quantity": "the barrier on the lowest free path found, in meV per formula unit", "methods_and_checks": ["DFT, from structures that the learned potential PET-MAD proposed. Each semilocal functional has its own relaxations, and any other method is a single point on those of r²SCAN+rVV10. A barrier is its top over the starting state, so it leaves out the larger climb from any lower structure on the way. On a free path the rows of atoms needn't reverse in step, so its barrier depends on the cell's size. The main method is r²SCAN+rVV10. The other methods have only the saddle that is highest in the main one. Barriers have no measured values. The nearest checks against measurements follow, for r²SCAN+rVV10. The steepest slope of a uniform reversal's energy against its polarisation, in stress-free cells, against alloy films' coercive fields: 4.0 times as large on 9 values (mark 50%). This missed our marks. In clamped AlScN it's 6 times. Films switch by nuclei and moving walls. That slope's relative changes, against those of coercive fields: the changes are 39% off; 12 of 14 go the right way. This met our marks."], "members": [{"member": "Al0.75Sc0.25N", "r²SCAN+rVV10": 60.0, "r²SCAN": 59.0, "PBEsol": 54.3, "LDA": 54.6, "HSE06": 56.1}, {"member": "Al0.67Sc0.33N", "note": "Its own record lists a doubt. In PBEsol and LDA no saddle was found near the free path's top, so it has no value there.", "r²SCAN+rVV10": 51.5, "r²SCAN": 54.0, "HSE06": 51.2}, {"member": "Al0.83Sc0.17N", "r²SCAN+rVV10": 58.0, "r²SCAN": 54.9, "PBEsol": 56.3, "LDA": 59.0, "HSE06": 52.2}, {"member": "Ga0.75Sc0.25N", "r²SCAN+rVV10": 72.8, "r²SCAN": 71.0, "PBEsol": 67.8, "LDA": 70.5, "HSE06": 69.0}], "agreement": {"margin": 2.0, "all methods": {"on_each_member's_sign": {"agree": 4, "disagree": 0}, "on_each_pair's_order": {"agree": 4, "disagree": 1, "too_close_to_tell": 1}}, "r²SCAN against r²SCAN+rVV10": {"on_each_member's_sign": {"agree": 4, "disagree": 0}, "on_each_pair's_order": {"agree": 4, "disagree": 0, "too_close_to_tell": 2}, "mean_difference": -0.85, "mean_absolute_difference_as_percent_of_the_mean_size": 3.5, "mean_absolute_difference_in_changes_between_members_as_percent_of_their_mean_size": 26.7}, "HSE06 against r²SCAN+rVV10": {"on_each_member's_sign": {"agree": 4, "disagree": 0}, "on_each_pair's_order": {"agree": 4, "disagree": 0, "too_close_to_tell": 2}, "mean_difference": -3.45, "mean_absolute_difference_as_percent_of_the_mean_size": 5.7, "mean_absolute_difference_in_changes_between_members_as_percent_of_their_mean_size": 25.2}, "PBEsol against r²SCAN+rVV10": {"on_each_member's_sign": {"agree": 3, "disagree": 0}, "on_each_pair's_order": {"agree": 2, "disagree": 0, "too_close_to_tell": 1}, "mean_difference": -4.13, "mean_absolute_difference_as_percent_of_the_mean_size": 6.5, "mean_absolute_difference_in_changes_between_members_as_percent_of_their_mean_size": 27.0}, "LDA against r²SCAN+rVV10": {"on_each_member's_sign": {"agree": 3, "disagree": 0}, "on_each_pair's_order": {"agree": 2, "disagree": 0, "too_close_to_tell": 1}, "mean_difference": -2.23, "mean_absolute_difference_as_percent_of_the_mean_size": 4.6, "mean_absolute_difference_in_changes_between_members_as_percent_of_their_mean_size": 43.2}}}, {"quantity": "the polarisation that reverses by the layered hexagonal structure, in μC/cm²", "methods_and_checks": ["DFT, from structures that the learned potential PET-MAD proposed. Each semilocal functional has its own relaxations, and any other method is a single point on those of r²SCAN+rVV10. The nearest checks against measurements follow, for r²SCAN+rVV10. The polarisation, against the remanent one of AlScN, AlBN, AlYN, AlGdN, GaScN and ZnMgO films: 7% off on 15 values (mark 10%); the changes are 37% off; 6 of 6 go the right way. This met our marks."], "members": [{"member": "Al0.75Sc0.25N", "r²SCAN+rVV10": 104.2, "r²SCAN": 105.2, "PBEsol": 102.1, "LDA": 102.1}, {"member": "Al0.67Sc0.33N", "r²SCAN+rVV10": 94.4, "r²SCAN": 96.3, "PBEsol": 90.8, "LDA": 88.6}, {"member": "Al0.83Sc0.17N", "r²SCAN+rVV10": 112.0, "r²SCAN": 112.4, "PBEsol": 110.6, "LDA": 111.6}, {"member": "Ga0.75Sc0.25N", "r²SCAN+rVV10": 109.3, "r²SCAN": 109.9, "PBEsol": 109.7, "LDA": 111.1}], "agreement": {"margin": 0.3, "all methods": {"on_each_member's_sign": {"agree": 4, "disagree": 0}, "on_each_pair's_order": {"agree": 6, "disagree": 0}}, "r²SCAN against r²SCAN+rVV10": {"on_each_member's_sign": {"agree": 4, "disagree": 0}, "on_each_pair's_order": {"agree": 6, "disagree": 0}, "mean_difference": 0.975, "mean_absolute_difference_as_percent_of_the_mean_size": 0.9, "mean_absolute_difference_in_changes_between_members_as_percent_of_their_mean_size": 8.5}, "PBEsol against r²SCAN+rVV10": {"on_each_member's_sign": {"agree": 4, "disagree": 0}, "on_each_pair's_order": {"agree": 6, "disagree": 0}, "mean_difference": -1.68, "mean_absolute_difference_as_percent_of_the_mean_size": 1.8, "mean_absolute_difference_in_changes_between_members_as_percent_of_their_mean_size": 21.9}, "LDA against r²SCAN+rVV10": {"on_each_member's_sign": {"agree": 4, "disagree": 0}, "on_each_pair's_order": {"agree": 6, "disagree": 0}, "mean_difference": -1.63, "mean_absolute_difference_as_percent_of_the_mean_size": 2.4, "mean_absolute_difference_in_changes_between_members_as_percent_of_their_mean_size": 42.3}}}]}